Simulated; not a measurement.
{"formula": "AgCuIn2Se4", "space_group": "I-42m", "property": "surface energy and work function", "of": {"face": "(1 0 1)", "terminations": ["Ag, with Se at 0.79 Å beneath it as cut", "Se, with In at 0.54 Å beneath it as cut"]}, "method": {"name": "r²SCAN+rVV10 on a slab", "program": "dft", "known_error": "In our r²SCAN tests, work functions were 0.2 eV too low on average and up to 0.7 (37 faces of 16 crystals), and five elements' mean surface energies within 21% of measurement; compounds' are untested."}, "notes": ["The surface stress is rough: in our test on one face of a metal, it went from 0.8 to 1.9 N/m with the mesh and the thickness.", "The cut breaks 5.1 Ag–Se (2.62 Å) and 5.1 In–Se (2.61 Å) bonds per nm², for the two new faces together.", "The slab's two sides differ, so its energy and stress are their means, and any pair of numbers is in the order of the terminations.", "The slab is bare and stoichiometric. A learned potential (PET-OMat) chose its cut and starting positions, from which r²SCAN+rVV10 relaxed it, with its middle held. A reconstruction may have been missed, and no other thickness was tried.", "The remaining notes are on the crystal's structure and ground state.", "r²SCAN+rVV10 puts Cu's and Ag's filled d levels too high, so such a compound's gap is typically 0.6 to 1.1 eV too narrow, and can close."], "caution": "Some of these results are doubtful; see the notes after them.", "structure": {"cell": {"a": 5.921, "c": 11.774}, "sites": [["Ag", "2a", 0, 0, 0], ["Cu", "2b", 0, 0, 0.5], ["In", "4d", 0, 0.5, 0.25], ["Se", "8i", 0.2338, 0.2338, 0.3825]], "relaxed_in": "r²SCAN+rVV10", "starting_structure": "a calculated one from the Alexandria database", "slab": {"atoms": 24, "thickness_A": 15.9, "surface_cell": {"a": 5.92, "b": 7.22, "gamma": 114.2}}}, "values": {"mean_surface_energy_J_per_m2": 0.77, "work_function_eV": [4.3, 5.7], "mean_tensile_surface_stress_averaged_over_directions_N_per_m": 0.3, "outer_atoms_move_out_from_slab_middle_A": [{"Ag": -0.93}, {"Se": 0.02}]}, "ground_state": {"method": "r²SCAN+rVV10", "program": "dft", "energy_above_hull_meV_per_atom": 6, "magnetic_order": "none"}, "notes_on_the_results": {"notes": ["Relaxing moves In atoms by up to 1.1 Å, so the values are of a face that has rearranged, and may no longer end as it was cut.", "Another cut of this face gives 0.69 J/m²."]}, "run_times": {"this_property": ["The learned potential PET-OMat, first guess at the structure, which DFT may not use (8 atoms): 9 s on 4 vCPUs (Intel Xeon).", "The learned potential PET-OMat, screening and relaxations of candidate slabs, 3 runs (at most 112 atoms): from 41 s (1 face) to 5.0 min (13 faces) on 16 vCPUs (AMD EPYC), summing to 6.5 min.", "r²SCAN+rVV10 relaxation in a fixed cell, 5 runs (cell with vacuum): from 1.9 min (40 atoms, 21 k-points, 6 steps) to 3.8 min (48 atoms, 28 k-points, 6 steps) on 16 vCPUs (AMD EPYC), summing to 13 min.", "r²SCAN+rVV10 single point, 9 runs: from 70 s (8 atoms, 1,280 k-points) to 2.8 min (48 atoms, 50 k-points, cell with vacuum) on 16 vCPUs, summing to 16 min.", "r²SCAN+rVV10 single point with band energies, 4 runs (cell with vacuum): from 2.6 min (48 atoms, 50 k-points, bands at 18 k-points) to 6.0 min (48 atoms, 50 k-points, bands at 22 k-points) on 16 vCPUs (AMD EPYC), summing to 15 min.", "Together these used 13 vCPU-hours.", "These runs were for 5 cuts of its faces together."]}}